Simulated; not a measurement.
{"formula": "YBiTe3", "space_group": "R3m", "property": "Raman spectrum", "method": {"name": "harmonic modes at Γ, from force constants by displacements in r²SCAN+rVV10, and Born charges and Raman tensors by perturbation theory in r²SCAN, with Placzek's formula for a powder's areas at 532 nm and 300 K, off resonance", "program": "The DFT code, with our own scripts for the modes, their symmetries and their areas", "known_error": "In our tests on 40 insulators, half of 110 measured Raman lines were met within 1.4%, and nine in ten within 7%; the line of largest area was the one that is measured strongest in 8 of 10 crystals (whose spectra we took from memory), and no efficiency was set against a measured one."}, "notes": ["Strongest means of largest area. Widths aren't calculated, and a narrow line may stand taller.", "Only a few kinds of bond are examined in naming a mode's motion, so it may also stretch others.", "The vibrations are calculated without spin–orbit coupling, which can shift them with such heavy atoms.", "Stability away from Γ wasn't calculated.", "The remaining notes are on the crystal's structure and ground state.", "The ground state's two gaps alone don't show whether spin–orbit coupling has inverted the bands.", "Without spin–orbit coupling, the gap in r²SCAN+rVV10 of a compound of Pb, Bi or Po can be far wider than the real one, as it is in PbTe and Bi₂Te₃.", "With spin–orbit coupling a gap in r²SCAN+rVV10 is usually too narrow, unless the bands are inverted, so it needn't be nearer the real one than the gap without."], "caution": "Some of these results are doubtful; see the notes after them.", "values": {"lines_allowed_by_symmetry": 8, "strongest_line_cm-1": 110, "strongest_line_percent_of_area": 36, "strongest_line_efficiency_1e-9_per_cm_per_sr": 45000, "total_efficiency_1e-9_per_cm_per_sr": 120000, "lines": [{"frequency_cm-1": 39, "symmetry": "E", "area_percent_of_strongest": null, "kinetic_energy_and_motion": "Te 44%, Bi 41%, Y 15%"}, {"frequency_cm-1": 65, "symmetry": "A1", "area_percent_of_strongest": 77, "kinetic_energy_and_motion": "Te 64%, Bi 27%"}, {"frequency_cm-1": 86, "symmetry": "E", "area_percent_of_strongest": 32, "kinetic_energy_and_motion": "Te 87%; stretches Bi–Te and Y–Te"}, {"frequency_cm-1": 110, "symmetry": "E", "area_percent_of_strongest": 100, "kinetic_energy_and_motion": "Te 79%, Bi 20%; stretches Bi–Te"}, {"frequency_cm-1": 118, "symmetry": "A1", "area_percent_of_strongest": 16, "kinetic_energy_and_motion": "Te 99%"}, {"frequency_cm-1": 144, "symmetry": "E", "area_percent_of_strongest": 2, "kinetic_energy_and_motion": "Y 66%, Te 34%; stretches Y–Te"}, {"frequency_cm-1": 152, "symmetry": "A1", "area_percent_of_strongest": 4, "kinetic_energy_and_motion": "Te 58%, Bi 42%; stretches Bi–Te"}, {"frequency_cm-1": 183, "symmetry": "A1", "area_percent_of_strongest": 43, "kinetic_energy_and_motion": "Y 76%, Te 23%; stretches Y–Te"}], "optical_modes_by_where_symmetry_allows_them": {"Raman and infrared": "4A1 + 4E"}, "mean_electronic_permittivity": 13.21}, "structure": {"cell": {"a": 4.367, "c": 31.336}, "sites": [["Y", "3a", 0, 0, 0], ["Bi", "3a", 0, 0, 0.2024], ["Te", "3a", 0, 0, 0.385], ["Te", "3a", 0, 0, 0.6053], ["Te", "3a", 0, 0, 0.8155]], "relaxed_in": "r²SCAN+rVV10", "starting_structure": "a calculated one from the Materials Project"}, "ground_state": {"method": "r²SCAN+rVV10", "program": "dft", "energy_above_hull_meV_per_atom": 26, "magnetic_order": "none"}, "notes_on_the_results": {"notes": ["Its lines under 50 cm⁻¹ aren't counted among the strongest, in the shares or in the efficiencies. They lie close to the laser's own line, and their areas go nearly as the inverse square of an unsure frequency. As calculated, and in percent of the strongest line above 50 cm⁻¹, the area is 14 at 39 cm⁻¹.", "The line at 65 cm⁻¹ is 77% as strong as the strongest, so the calculation's error could make them change places.", "For the three strongest lines above 50 cm⁻¹, the sites with at least 15% of the kinetic energy are: Te3 (66%) and Bi (20%) in the E line at 110 cm⁻¹; Te1 (36%), Bi (27%) and Te3 (21%) in the A1 line at 65 cm⁻¹; Y (76%) and Te1 (19%) in the A1 line at 183 cm⁻¹. An element's sites are numbered in the structure's order.", "With a least direct gap of only 1.26 eV in r²SCAN+rVV10, the Raman strengths are rough, and in our test a gap of 1.2 eV gave ZnO the wrong strongest line. They grow fast as a gap narrows, so any error in the gap shows in them, and a laser of 2.33 eV that is near the real gap, or above it, gives other strengths, by resonance.", "Polar modes are given at their transverse frequencies, with only the Raman area that is scattered within about 15 cm⁻¹ of those. Their longitudinal and oblique waves scatter at other frequencies, up to 194 cm⁻¹, and are left out of the lines, the total and the shares."]}, "run_times": {"this_property": ["r²SCAN+rVV10 finite-difference Γ-point phonons with their ground state (5 atoms, 144 k-points): 69 s on 4 vCPUs (Intel Xeon Platinum 8488C).", "r²SCAN DFPT permittivity and Born charges with their ground state (5 atoms, 144 k-points, further k-points of its own for the field's response): 56 s on 4 vCPUs (AMD EPYC).", "r²SCAN DFPT Raman tensors and χ⁽²⁾ with their ground state (5 atoms, 64 k-points, 512-point k-mesh for the density and further k-points of its own for the field's response): 2.5 min on 16 vCPUs (AMD EPYC).", "Together these used 48 vCPU-minutes."]}}